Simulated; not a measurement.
{"formula": "Ba2TiO4", "space_group": "I4/mmm", "property": "refractive index and optical absorption", "method": {"name": "r²SCAN by independent particles, moved to HSE06's gap, without excitons, local fields, phonons or spin–orbit coupling", "program": "dft", "known_error": "In our tests on 54 crystals with direct gaps over 1.2 eV, it missed the refractive index measured below the gap by 3% on average, while Abbe numbers were about a quarter too high, and absorption near the edge was often only half the measured."}, "notes": ["The onsets share the error of HSE06's gap. In our tests on 25 oxides of early transition metals to which it gave 2 to 4 eV, HSE06 missed the measured gap, mostly an edge of absorption, by 0.4 eV on average, and was usually too wide.", "Coordinates of k are in the reciprocal axes of the conventional cell.", "The remaining notes are on the crystal's structure and ground state.", "The gap in r²SCAN is typically 20 to 30% too narrow, by our tests."], "caution": "Some of these results are doubtful; see the notes after them.", "structure": {"cell": {"a": 4.006, "c": 13.346}, "sites": [["Ba", "4e", 0, 0, 0.3554], ["Ti", "2a", 0, 0, 0], ["O", "4c", 0, 0.5, 0], ["O", "4e", 0, 0, 0.1478]], "relaxed_in": "r²SCAN", "starting_structure": "a calculated one from the Alexandria database"}, "values": {"refractive_index_at_long_wavelengths": 2.11, "electronic_permittivity": 4.46, "refractive_index_at_589_nm": 2.18, "refractive_index_at_589_nm_by_polarisation": {"across c": 2.16, "along c": 2.21}, "birefringence_at_long_wavelengths": 0.054, "birefringence_at_589_nm": 0.057, "abbe_number": 23, "onset_of_direct_absorption_at_1_per_μm_eV": 4.27, "onset_above_band_gap_eV": 0.98, "onset_of_direct_absorption_at_10_per_μm_eV": 4.51, "direct_absorption_at_589_nm_per_μm": 0, "efficiency_of_an_ideal_solar_cell_0.5_μm_thick_by_direct_absorption_percent": 0.7}, "measured": ["Measured on Ba2TiO4 (P21/c): refractive index 1.891 (at 589 nm, least principal value).", "Measured on Ba2TiO4 (P21/c): refractive index 1.954 (at 589 nm, greatest principal value)."], "ground_state": {"method": "r²SCAN", "program": "dft", "energy_above_hull_meV_per_atom": 15, "magnetic_order": "none"}, "notes_on_the_results": {"notes": ["Every transition is moved up by 1.08 eV, which makes the least direct gap 3.47 eV, as in HSE06. The band gap in HSE06 is 3.29 eV, and without phonons nothing is absorbed between the two.", "The transition across r²SCAN's least direct gap, at the zone-boundary point k = (0, 0, 1), is weak: its Kane energy 2|p|²/m is 0.24 eV, as a mean over polarisations (0.36 across c and 0.00 along c). That is summed over the 2 transitions within about 0.03 eV of the lowest. The first transition at that point whose mean Kane energy is 1 eV or more lies 1.10 eV higher.", "Direct absorption that is under 1 per μm, but can still matter in a thick piece, begins at the least direct gap of 3.47 eV.", "Some polarisation reaches 1 per μm at 3.54 eV, but from 4.07 to 4.25 eV none does, and only at 4.48 eV do they all. By axis, it is first reached at 3.54 eV across c and 4.48 eV along c. In between, the strongest absorption falls back to 0.83 per μm, at 4.22 eV.", "Up to 10 eV, the mean ε₂, smoothed, has peaks of 5.3 at 5.3 eV, 4.5 at 6.0 eV, 6.6 at 8.8 eV and 5.3 at 9.7 eV.", "A weaker band lies below the main absorption, and the onset at 1 per μm may be either's.", "The remaining notes are on the crystal's structure and ground state.", "The crystal lies 15 meV per atom above another structure of this formula, a measured one (COD 2107242) in space group P2_1/c."]}, "run_times": {"this_property": ["HSE06 single point with band energies (7 atoms, 147 k-points, bands at 2 k-points): 13 s on 16 vCPUs (AMD EPYC).", "r²SCAN single point with independent-particle optics, 2 runs (7 atoms, 147 k-points): 6 s (1 k-point for the optics, 26 empty bands) and 70 s (38 empty bands) on 4 vCPUs (AMD EPYC).", "Together these used 8.5 vCPU-minutes."]}}